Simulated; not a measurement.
{"formula": "Pb2GdAl3O8", "space_group": "Pn-3m", "property": "band gap and magnetic moments under pressure", "method": {"name": "r²SCAN, from cells of slightly less and more volume with the shape and atoms relaxed, at 0 K", "program": "dft", "known_error": "In our tests of r²SCAN on nine mostly stiff crystals without moments, the gap's dE/d ln V was on average 1.0 eV from the measured one and its dE/dP 7 meV per GPa, though a soft crystal's error per GPa can be many times that, and those tests say nothing of a magnet's slopes."}, "notes": ["The slopes leave out spin–orbit coupling, which can change them.", "The remaining notes are on the crystal's structure and ground state.", "The gap in r²SCAN is typically 20 to 30% too narrow, by our tests.", "With spin–orbit coupling a gap in r²SCAN is usually too narrow, so it needn't be nearer the real one than the gap without.", "r²SCAN can choose the wrong magnetic order, or give one to a crystal that really has none."], "caution": "Some of these results are doubtful; see the notes after them.", "values": {"gap_slope_with_pressure_meV_per_GPa": null, "gap_slope_with_log_volume_eV": null, "least_direct_gap_slope_with_log_volume_eV": null, "log_moment_slope_with_log_volume": 0.02, "hydrostatic_bulk_modulus_GPa": 108}, "structure": {"origin_choice": 2, "cell": {"a": 9.484}, "sites": [["Pb", "8e", 0.3836, 0.3836, 0.3836], ["Gd", "4b", 0, 0, 0], ["Al", "12f", 0.5, 0.25, 0.75], ["O", "8e", 0.1393, 0.1393, 0.1393], ["O", "24k", 0.0923, 0.0923, 0.7641]], "relaxed_in": "r²SCAN", "starting_structure": "a measured one from the Crystallography Open Database"}, "ground_state": {"method": "r²SCAN", "program": "dft", "energy_above_hull_meV_per_atom": 22, "band_gap_eV": 3.34, "band_gap_with_spin_orbit_eV": 2.82, "magnetic_order": "ferromagnetic", "kind_of_order_is_decided_in_this_method": false}, "notes_on_the_results": {"notes": ["With 2% less and more volume (steps of 0.02 in ln V), and the shape and atoms relaxed, in the same magnetic order, the pressure changes by +2.24 and −2.08 GPa, which is a bulk modulus of 108 GPa.", "The r²SCAN gap changes by −28 meV when squeezed and by +18 meV when stretched. Those make no single slope. The squeezed side alone gives a dE/d ln V of 1.38 eV and the stretched side 0.90, and neither counts as a result.", "The least direct gap changes by +11 meV when squeezed and by −32 meV when stretched. Those make no single slope. The squeezed side alone gives a dE/d ln V of −0.55 eV and the stretched side −1.62, and neither counts as a result.", "The integral of the spin density's size, which is 0.51 μB per atom, changes by −0.04% when squeezed and by +0.04% when stretched, so d ln m/d ln V is 0.02. The net moment doesn't change.", "The remaining notes are on the crystal's structure and ground state.", "The magnetic order is undecided, since the lowest states are too close to rank with confidence.", "The ground state's band edges weren't searched for again with spin–orbit coupling, so its gap with that may be too wide."]}, "run_times": {"this_property": ["r²SCAN relaxation in a fixed cell, 3 runs (56 atoms, 54 k-points, spin-polarised): from 62 s (3 steps) to 71 s (4 steps) on 16 vCPUs, summing to 3.3 min.", "r²SCAN single point with band energies, 3 runs (56 atoms, 54 k-points, bands at 21 k-points, spin-polarised): 44 to 51 s each on 16 vCPUs (AMD EPYC), summing to 2.3 min.", "Together these used 90 vCPU-minutes."]}}